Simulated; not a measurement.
{"formula": "CaBiO3", "space_group": "R3", "property": "Bader charges", "method": {"name": "r²SCAN, with Bader's analysis of the density", "program": "our DFT code", "known_error": "In our tests on over 100 crystals, our DFT code's and VASP's mean charges of an element differed by 0.01 e in the median, and by about 0.3 e at most, in perchlorates, where our DFT code's match a calculation with all the electrons."}, "notes": ["Sites are numbered by element in the order of the structure's list, and are given only where an element's atoms differ by 0.05 e or more.", "A Bader charge is not an oxidation state: in a salt it's usually smaller, and in an alloy it also counts how the atoms share the space.", "Our own script averages the atoms' charges, and gives any maximum of the density on a bond between two like atoms of a non-metal or metalloid to those atoms.", "The values leave out spin–orbit coupling.", "The remaining notes are on the crystal's structure and ground state.", "The gap in r²SCAN is typically 20 to 30% too narrow, by our tests."], "structure": {"cell": {"a": 5.881, "c": 14.836}, "sites": [["Ca", "3a", 0, 0, 0], ["Ca", "3a", 0, 0, 0.2218], ["Bi", "3a", 0, 0, 0.5028], ["Bi", "3a", 0, 0, 0.7159], ["O", "9b", 0.0677, 0.3403, 0.7813], ["O", "9b", 0.0711, 0.6801, 0.2821]], "relaxed_in": "r²SCAN", "starting_structure": "a calculated one from the Open Quantum Materials Database"}, "values": {"mean_charges_e": {"Ca": 1.6, "Bi": 2.23, "O": -1.28}, "charges_of_unlike_sites_e": {"Bi1": 1.91, "Bi2": 2.54}, "mean_basin_volumes_Å3": {"Ca": 12.2, "Bi": 16.2, "O": 15.2}}, "ground_state": {"method": "r²SCAN", "program": "our DFT code", "energy_above_hull_meV_per_atom": 0, "magnetic_order": "none"}, "run_times": {"this_property": ["Our DFT code, r²SCAN single point with Bader charges (10 atoms, 320 k-points): 18 s on 4 vCPUs (AMD EPYC)."]}}